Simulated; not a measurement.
{"formula": "Mg3Rh4Si", "space_group": "R-3m", "property": "electric field gradients and quadrupole couplings", "method": {"name": "r²SCAN", "program": "dft", "known_error": "In our tests on 74 crystals, 83 quadrupole couplings of various elements lay typically 10% from the measured ones, and within 25% four times in five, though small ones can be far off."}, "notes": ["The gradients are for atoms at rest. Vzz is the tensor's principal value of largest size. A coupling is the size of eQVzz/h, for the isotope's tabulated quadrupole moment Q (Stone, IAEA, INDC(NDS)-0833, 2021). A site's number counts its element's sites in the structure's order."], "caution": "Some of these results are doubtful; see the notes after them.", "structure": {"cell": {"a": 4.293, "c": 20.903}, "sites": [["Mg", "3a", 0, 0, 0], ["Mg", "6c", 0, 0, 0.2528], ["Rh", "6c", 0, 0, 0.1301], ["Rh", "6c", 0, 0, 0.382], ["Si", "3b", 0, 0, 0.5]], "relaxed_in": "r²SCAN", "starting_structure": "a guess, made by putting other elements into another crystal's structure, and relaxing or resizing it with learned potentials"}, "values": {"sites": {"Mg1": {"Vzz_1e21_V_per_m2": 0.18, "asymmetry": 0.0, "Vzz_axis": "along c (towards a neighbouring Rh)", "isotope": "25Mg", "quadrupole_coupling_size_MHz": 0.862, "highest_NQR_line_MHz": 0.259}, "Mg2": {"Vzz_1e21_V_per_m2": 0.13, "asymmetry": 0.0, "Vzz_axis": "along c (towards a neighbouring Rh)", "isotope": "25Mg", "quadrupole_coupling_size_MHz": 0.621, "highest_NQR_line_MHz": 0.186}, "Rh1": {"Vzz_1e21_V_per_m2": -0.03}, "Rh2": {"Vzz_1e21_V_per_m2": 0.36, "asymmetry": 0.0}, "Si": {"Vzz_1e21_V_per_m2": -1.74, "asymmetry": 0.0}}}, "ground_state": {"method": "r²SCAN", "program": "dft", "energy_above_hull_meV_per_atom": 0, "magnetic_order": "none"}, "notes_on_the_results": {"notes": ["At Rh1, Rh2 and Si, a coarser mesh of k-points may change the gradient by up to a quarter, or by 0.04 × 10²¹ V/m² where it is small.", "At Rh1 the asymmetry comes out as 0.00. Only Vzz is given as a value, and it shows only that the gradient is near zero, since in a metal so small a one may be mostly the k-mesh's noise."]}, "run_times": {"this_property": ["r²SCAN single point with electric field gradients (8 atoms, 4,000 k-points): 12 s on 16 vCPUs (AMD EPYC).", "r²SCAN single point with electric field gradients (8 atoms, 1,728 k-points): 25 s on 4 vCPUs (AMD EPYC).", "Together these used 4.9 vCPU-minutes."]}}